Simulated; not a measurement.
{"formula": "Pt3Ag5", "space_group": "C2/m", "property": "Bader charges", "method": {"name": "r²SCAN, with Bader's analysis of the density", "program": "our DFT code", "known_error": "In our tests on over 100 crystals, our DFT code's and VASP's mean charges of an element differed by 0.01 e in the median, and by about 0.3 e at most, in perchlorates, where our DFT code's match a calculation with all the electrons."}, "notes": ["Sites are numbered by element in the order of the structure's list, and are given only where an element's atoms differ by 0.05 e or more.", "A Bader charge is not an oxidation state: in a salt it's usually smaller, and in an alloy it also counts how the atoms share the space.", "Our own script averages the atoms' charges, and gives any maximum of the density on a bond between two like atoms of a non-metal or metalloid to those atoms.", "Electrons between the atoms, as in an electride, count as an atom's unless the density has a maximum there.", "The values leave out spin–orbit coupling."], "caution": "The crystal's structure or ground state is in some doubt; see the notes after the results.", "structure": {"cell": {"a": 9.39, "b": 2.819, "c": 10.033, "beta": 99.69}, "sites": [["Pt", "2a", 0, 0, 0], ["Pt", "4i", 0.2592, 0, 0.8824], ["Ag", "2c", 0, 0, 0.5], ["Ag", "4i", 0.2454, 0, 0.3697], ["Ag", "4i", 0.4916, 0, 0.2456]], "relaxed_in": "r²SCAN", "starting_structure": "a calculated one from the Alexandria database"}, "values": {"mean_charges_e": {"Pt": -0.17, "Ag": 0.1}, "charges_of_unlike_sites_e": {"Pt1": -0.12, "Pt2": -0.2, "Ag1": 0.03, "Ag2": 0.08, "Ag3": 0.16}, "mean_basin_volumes_Å3": {"Pt": 17.0, "Ag": 16.0}}, "ground_state": {"method": "r²SCAN", "program": "our DFT code", "energy_above_hull_meV_per_atom": 43, "magnetic_order": "none"}, "notes_on_the_results": {"notes": ["The remaining notes are on the crystal's structure and ground state.", "Another structure of this formula, one from Alexandria in space group R-3m, lies 27 meV per atom below the crystal."]}, "run_times": {"this_property": ["Our DFT code, r²SCAN single point with Bader charges (8 atoms, 768 k-points): 16 s on 16 vCPUs (Intel Xeon)."]}}